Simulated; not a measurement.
{"formula": "Mn2Sb", "space_group": "P4/nmm", "property": "pair of antisites", "of": {"defect": "Mn and Sb on each other's sites", "charge": 0}, "method": {"name": "r²SCAN supercell, relaxed in a fixed cell", "program": "dft", "known_error": "It wasn't checked against measurement; in our tests larger cells changed it by up to 0.52 eV, and may change it by more where the two atoms aren't neighbours or leave their sites."}, "notes": ["Two nearby atoms of unlike elements, from among Mn and Sb, were exchanged in a ferrimagnetic supercell of 48 atoms that repeats every 10.6 Å, and all atoms were relaxed in the fixed cell.", "An element's sites are numbered in the order in which the structure lists them.", "The values leave out spin–orbit coupling.", "The remaining notes are on the crystal's structure and ground state.", "r²SCAN can give a metal moments that are too large, or that the real one lacks, and can choose the wrong order.", "r²SCAN's large moments on Mn made several metals' volumes over 5% too large in our tests."], "caution": "The crystal's structure or ground state is in some doubt; see the notes after the results.", "values": {"energy_to_exchange_two_nearby_atoms_eV": 2.44}, "structure": {"origin_choice": 2, "cell": {"a": 4.169, "c": 6.505}, "sites": [["Mn", "2a", 0.75, 0.25, 0], ["Mn", "2c", 0.25, 0.25, 0.2885], ["Sb", "2c", 0.25, 0.25, 0.7204]], "relaxed_in": "r²SCAN", "starting_structure": "a measured one from the Crystallography Open Database"}, "ground_state": {"method": "r²SCAN", "program": "dft", "energy_above_hull_meV_per_atom": 0, "magnetic_order": "ferrimagnetic", "kind_of_order_is_decided_in_this_method": false}, "notes_on_the_results": {"notes": ["The cheapest pair is Mn2–Sb (2.95 Å), whose exchange takes 2.44 eV.", "The mean distance to the atoms that were nearest to each site goes from 2.87 to 2.99 Å with Sb on Mn2's site (5 Mn and 4 Sb, which end at 2.67 to 3.56 Å) and from 2.85 to 2.76 Å with Mn on Sb's site (8 Mn and 1 Sb, which end at 2.67 to 2.90 Å). Those atoms are each site's nearest before the swap, and needn't be so afterwards.", "The exchanged atoms' moments: Mn −3.9 μB, against +4.2 on its own site. Each is counted in a sphere whose size follows the atom's shortest bond, so part of a change can come from that. It changes the crystal's net moment by −10.19 μB.", "A learned potential (PET-OMat) gave DFT its first guesses, and found no other low minimum by pushing the atoms around this pair, leaving aside any in which it goes back. Also relaxed: Mn2–Sb (2.81 Å), 0.06 eV higher. A further pair was relaxed only with that potential, which can't rule out Mn1–Sb (2.77 Å).", "The remaining notes are on the crystal's structure and ground state.", "Learned potentials relaxed some other structures of this formula and put them higher, and DFT didn't calculate them, so one may still be lower.", "The magnetic order is undecided, since the lowest states are too close to rank with confidence."]}, "run_times": {"this_property": ["The learned potential PET-OMat, relaxations of a supercell with an antisite pair (48 atoms, 3 defect positions): 28 s on 16 vCPUs (AMD EPYC).", "r²SCAN relaxation in a fixed cell, 4 runs (48 atoms, 16 k-points, spin-polarised): from 88 s to 3.0 min (both of those: 7 steps) on 16 vCPUs (Intel Xeon), summing to 8.1 min.", "r²SCAN single point, 5 runs (spin-polarised): from 13 s (6 atoms, 1,536 k-points) to 5.2 min (48 atoms, 192 k-points) on 16 vCPUs (Intel Xeon), summing to 9.5 min.", "r²SCAN single point (6 atoms, 128 k-points, spin-polarised): 6 s on 4 vCPUs (AMD EPYC).", "Together these used 4.8 vCPU-hours.", "Its runs, timed or not, include those on the perfect crystal."]}}